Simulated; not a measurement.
{"formula": "SbSI", "space_group": "Pnma", "property": "orbital make-up of the electronic states", "method": {"name": "r²SCAN+rVV10, with Löwdin's projections of the states", "program": "our DFT code", "known_error": "In our tests on 61 crystals, our DFT code and VASP agreed within 0.05 eV on a centre and 1 point on a share nine times in ten, but another choice of orbitals often changes a share by 10 to 60% of itself, and typically moves a centre by 0.1 eV, or by 0.3 for an early metal's d and 0.7 for a metal's p."}, "notes": ["Our DFT code projects the states on free atoms' orbitals, made orthogonal by Löwdin's method, and our own script averages over energy, so counts and shares are approximate.", "A shell's centre is the mean energy of the middle 80% of its filled states, over all its element's atoms, and its marks are the means around their 10% and 90% points. Its count includes its share of the bonds, so a formally empty shell has one too.", "Energies are from the valence-band top, and states are counted down to −17 eV. A shell may have gaps between its marks, so its centre is a mean and needn't be a level. Weight in a distant band can pull a mark far out, and the centre too.", "The shares of the highest filled and the lowest empty state are means over any states that are degenerate with them. Those within 0.3 eV can differ, since a flatter band nearby can outweigh that state.", "The rest of the states lies in shells that aren't named, such as most elements' outer s, or in no orbital, as between the atoms.", "These states are calculated without spin–orbit coupling, which would split I 5p and Sb 5p.", "The remaining notes are on the crystal's structure and ground state.", "The gap in r²SCAN+rVV10 is typically 20 to 30% too narrow, by our tests.", "With spin–orbit coupling a gap in r²SCAN+rVV10 is usually too narrow, so it needn't be nearer the real one than the gap without."], "caution": "The crystal's structure or ground state is in some doubt; see the notes after the results.", "values": {"filled_shells": {"Sb 5s": {"electrons_per_atom": 1.9, "centre_eV": -7.91, "lower_mark_eV": -12.5, "upper_mark_eV": -1.1}, "Sb 5p": {"electrons_per_atom": 2.4, "centre_eV": null, "lower_mark_eV": null, "upper_mark_eV": -1.3}, "S 3p": {"electrons_per_atom": 4.5, "centre_eV": -2.56, "lower_mark_eV": null, "upper_mark_eV": -0.6}, "I 5p": {"electrons_per_atom": 5.3, "centre_eV": -1.57, "lower_mark_eV": -3.8, "upper_mark_eV": -0.4}}, "shares_within_0.3_eV_of_the_valence_band_top_percent": {"I 5p": 53, "S 3p": 28, "Sb 5s": 10, "Sb 5p": 6, "the rest": 2}, "shares_within_0.3_eV_of_the_conduction_band_bottom_percent": {"Sb 5p": 63, "I 5p": 15, "S 3p": 7, "Sb 5s": 1, "the rest": 14}, "shares_of_the_highest_filled_state_percent": {"I 5p": 63, "S 3p": 20, "Sb 5s": 10, "Sb 5p": 6, "the rest": 1}, "shares_of_the_lowest_empty_state_percent": {"Sb 5p": 67, "I 5p": 10, "S 3p": 5, "Sb 5s": 2, "the rest": 16}}, "structure": {"cell": {"a": 8.632, "b": 4.086, "c": 10.234}, "sites": [["Sb", "4c", 0.1174, 0.25, 0.1239], ["S", "4c", 0.3459, 0.25, 0.4549], ["I", "4c", 0.0092, 0.25, 0.6731]], "relaxed_in": "r²SCAN+rVV10", "starting_structure": "a measured one from the Crystallography Open Database"}, "ground_state": {"method": "r²SCAN+rVV10", "program": "our DFT code", "energy_above_hull_meV_per_atom": 0, "magnetic_order": "none"}, "notes_on_the_results": {"notes": ["Part of Sb 5p lies far down, among the s bands, which pull its lower mark down to −11.2 eV, and can pull its centre too, which comes out at −3.92 eV, so neither is given as a value.", "Part of S 3p lies far down, among the s bands, which pull its lower mark down to −6.1 eV, so that isn't given as a value.", "The remaining notes are on the crystal's structure and ground state.", "Only estimates put some other structures of this formula higher, so one may still be lower. They rest on stored DFT results in our DFT code's r²SCAN, shifted by a fit to the scale of our DFT code's r²SCAN+rVV10. Only the shift depends on structures that a learned potential relaxed."]}, "run_times": {"this_property": ["Our DFT code, r²SCAN+rVV10 single point with density of states (12 atoms, 54 k-points, 588-point k-mesh for the density of states): 32 s on 16 vCPUs (AMD EPYC)."]}}